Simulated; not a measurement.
{"formula": "SrC2O4·H2O", "space_group": "P-1", "property": "large polarons", "method": {"name": "r²SCAN, by Fröhlich's model and Feynman's solution of it, from the band masses, the Born charges and the vibrations at Γ", "program": "dft", "known_error": "In our tests on six simple semiconductors and halides, the electrons' coupling lay within 20% of the value that follows from measurements in five (listed by Devreese, arXiv:cond-mat/0004497) and was half of it in CuCl (whose measured phonon we took from memory), and holes, edges of d or f bands and compounds of Pb, Bi or Po weren't tested."}, "notes": ["Masses are in electron masses, at the polar phonons' energy from each band edge, and α is the Fröhlich coupling. The model leaves out short-range forces, which can trap a carrier whatever its α.", "Here k is in the reciprocal vectors of the cell that is given.", "The remaining notes are on the crystal's structure and ground state.", "The gap in r²SCAN is typically 20 to 30% too narrow, by our tests."], "caution": "Some of these results are doubtful; see the notes after them.", "values": {"electron_frohlich_coupling": null, "electron_polaron_binding_meV": null, "electron_polaron_mass_m_e": null, "hole_frohlich_coupling": null, "hole_polaron_binding_meV": null, "hole_polaron_mass_m_e": null, "mean_longitudinal_polar_phonon_meV": null}, "structure": {"cell": {"a": 6.501, "b": 6.518, "c": 6.522, "alpha": 77.93, "beta": 70.53, "gamma": 71.35}, "sites": [["Sr", "2i", 0.192, 0.1885, 0.4804], ["H", "2i", 0.283, 0.3131, 0.9918], ["H", "2i", 0.3262, 0.513, 0.0543], ["C", "2i", 0.0647, 0.0637, 0.0331], ["C", "2i", 0.3954, 0.6032, 0.5032], ["O", "2i", 0.0716, 0.0261, 0.2275], ["O", "2i", 0.1515, 0.1946, 0.8856], ["O", "2i", 0.2151, 0.572, 0.502], ["O", "2i", 0.3538, 0.357, 0.0824], ["O", "2i", 0.425, 0.7826, 0.5094]], "relaxed_in": "r²SCAN", "starting_structure": "a calculated one from the Materials Cloud three-dimensional crystals database, as copied in the data set Massive Atomic Diversity"}, "ground_state": {"method": "r²SCAN", "program": "dft", "energy_above_hull_meV_per_atom": 56, "magnetic_order": "none"}, "notes_on_the_results": {"notes": ["A vibration at Γ is imaginary, at 190i cm⁻¹, so the crystal would distort. That vibration's kinetic energy is 71% H and 25% O.", "ε∞ is 2.37. What follows is for the undistorted crystal, and leaves out any vibration that stays imaginary with the long wave's own field. By the others, 1/ε∞ − 1/ε₀, as a mean over directions, is 0.270. The longitudinal polar modes that screen most lie between 13 and 203 meV. One mean stands for them only roughly. Of all this, only ε∞ counts as a value.", "Electrons, at the zone-boundary point k = (0.5, 0, 0.5): the conductivity mass is 3.5, and α uses ⟨√m⟩² = 4.0. Summed over the polar modes, α is 11.10, and with a mean phonon of 40 meV the length √(ħ/2mω) is 4.9 Å. The polaron is bound by 638 meV, and its mass is 1600. With the band's anisotropy, the coupling is taken to add to the polaron's mass as α = 13.21 would in a round band. By direction and band, the masses run from about 2.0 to 12 or more, so one mass stands for them only roughly. The polaron's binding and mass are unsure, since so strongly coupled a carrier may well trap itself and hop, which a large polaron's model doesn't describe. None of these numbers for the electrons counts as a value, since the crystal would distort.", "Holes, at the zone-boundary point k = (0.5, 0, 0.5): the conductivity mass is 2.6, and α uses ⟨√m⟩² = 2.8. Summed over the polar modes, α is 9.45, and with a mean phonon of 39 meV the length √(ħ/2mω) is 5.9 Å. The polaron is bound by 481 meV, and its mass is 280. By direction and band, the masses run from about 1.9 to 7.2 or more, so one mass stands for them only roughly. The polaron's binding and mass are unsure, since so strongly coupled a carrier may well trap itself and hop, which a large polaron's model doesn't describe. None of these numbers for the holes counts as a value, since the crystal would distort, and since in r²SCAN another valley at a point near k = (0.33, −0.28, 0), or a flat stretch of the band, lies within 0.05 eV of their edge, and the model leaves that out."]}, "run_times": {"this_property": ["r²SCAN DFPT Γ-point phonons, permittivity and Born charges with their ground state (20 atoms, 36 k-points, further k-points of its own for the field's response): 42 s on 16 vCPUs (Intel Xeon).", "r²SCAN single point with band energies, 3 runs (20 atoms, 36 k-points): from 5 s (bands at 22 k-points) to 9 s (bands at 189 k-points) on 16 vCPUs, summing to 22 s.", "r²SCAN single point with band energies (20 atoms, 36 k-points, bands at 7 k-points): 13 s on 4 vCPUs (Intel Xeon).", "Together these used 18 vCPU-minutes."]}}